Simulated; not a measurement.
{"material": "Ga(010) on Mo-ended MoC(0001) (tungsten carbide structure)", "family": "metal films on conducting carbides and nitrides", "design": {"metal": "Ga(010)", "substrate": "MoC(0001):Mo"}, "interface": "Ga(010) on Mo-ended MoC(0001) (tungsten carbide structure)", "metal_structure": "α-gallium", "model": "A clean film on a clean face, at 0 K. It is strained to a common cell with at least six of its atoms to a layer, and never to a smaller one or a multiple of that, even where the two lattices match, so it usually meets the face at many different sites. The work of adhesion is the work to part them, or twice the metal's surface energy if that is less. The contact angle follows from it by the Young–Dupré equation.", "method": "r²SCAN+rVV10 with PAW at 450 eV, in the DFT code. The learned potential PET-MAD searched for the face's reconstruction and the film's placing, and DFT relaxed the lowest that it found, with the ceramic's lower half held and the film's outer layers rigid. There is no dipole correction. Each material's crystal and surface energy, and an insulator's band edges, were calculated once beforehand, and aren't among this design's timed runs.", "check_against_measurements": {"summary": "The work of adhesion was compared with published wetting, mostly read at second hand (Samsonov 1980, Xiao 1996, Nicholas 1998, Frage 2002, and others). Nearly all is of liquid drops, whose works were divided by 0.78, the median ratio of the liquids' measured tensions to the calculated surface energies. Only six pairs on these crystals were scored, too few for a verdict. Changes between Ag, Cu, Co and Ni on TiN were 0.89 J/m² off, against 1.68 for predicting none. The one change of substrate was 2.7 J/m² off, against a single doubtful angle for Co on ZrN, so the least change is supported only for a change of metal. On TiN and TiC, Ag, Cu, Co and Sn came out 0.5 to 1.2 J/m² too high. Pairs that reacted in the laboratory or were disputed were left out, though some are allowed here, such as Co on TiC. The angle was not scored, and the height is unchecked. Those six are all on the rock salt structure. Two that were found later, Cu on Mo₂C and Ag on Ti₂SnC, were missed by 0.1 and 0.2 J/m². The second was calculated to wet fully, so its value is just twice silver's surface energy. The other structures are unchecked, as are films of Sb, Bi and compounds.", "properties": {"work of adhesion": {"bar": "missed, with an error in a change of 1.30 J/m² where at most 0.45 was allowed, on 4 independent changes where 8 were needed", "least_change_taken_as_resolved": "1.5 J/m²"}}}, "known_limit": "The work to part is the strained film's, while the metal's surface energy is the unstrained one. The contact angle, the cap on the work of adhesion and any interface energy therefore mix the two, and may be biased where the strain changes the film's area by over 5%, as it does in this cell. The size of that bias wasn't calculated.", "warnings": ["This face's ending names its highest atoms, or an ionic crystal's highest cation, which needn't make up its whole outer plane."], "caution": "Some of these results are doubtful; see the notes after them.", "work_of_adhesion_J_per_m2": 2.64, "work_to_part_J_per_m2": 3.13, "work_to_part_before_sides_relax_J_per_m2": 3.54, "work_to_part_by_PET_MAD_J_per_m2": 3.24, "given_back_as_sides_relax_J_per_m2": {"film": 0.35, "ceramic": 0.06}, "contact_angle_degrees": 0, "metal_surface_energy_J_per_m2": 1.32, "ceramic_surface_energy_mean_of_both_faces_J_per_m2": 5.04, "first_layer_above_highest_ceramic_atom_angstrom": 2.09, "first_layer_to_nearest_ceramic_atom": {"Ga–Mo": {"least_angstrom": 2.57, "mean_angstrom": 2.63, "film_atoms": 10, "film_atoms_near_the_least": 10, "near_means_within_angstrom": 0.35}, "Ga–C": {"least_angstrom": 3.46, "mean_angstrom": 3.59, "film_atoms": 10, "film_atoms_near_the_least": 9, "near_means_within_angstrom": 0.35}}, "in_the_top_angstrom_of_a_cell_of_the_bare_face": "1 Mo", "area_angstrom2": 109.7, "film_principal_strains": [0.0641, 0.0292], "angle_as_laid_between_film_shortest_in_plane_bond_and_face_shortest_repeat_degrees": 7.1, "k_mesh": [3, 3, 1], "crystals": ["MoC is indexed in P-6m2, with a = 2.906 Å, c = 2.815 Å, as DFT relaxed it. It started from the Materials Project's entry mp-2305, which PET-MAD relaxed first.", "Ga is indexed in Cmce, with a = 4.461 Å, b = 7.564 Å, c = 4.491 Å, as DFT relaxed it."], "structure_relaxed_by_PET_MAD": {"cell_angstrom": [[7.265, 7.55, 0.0], [-7.265, 7.55, 0.0], [0.0, 0.0, 28.992]], "elements": ["Mo", "Mo", "Mo", "Mo", "Mo", "Mo", "Mo", "Mo", "Mo", "Mo", "Mo", "Mo", "Mo", "Mo", "Mo", "C", "C", "C", "C", "C", "C", "C", "C", "C", "C", "C", "C", "C", "C", "C", "Mo", "Mo", "Mo", "Mo", "Mo", "Mo", "Mo", "Mo", "Mo", "Mo", "Mo", "Mo", "Mo", "Mo", "Mo", "C", "C", "C", "C", "C", "C", "C", "C", "C", "C", "C", "C", "C", "C", "C", "Mo", "Mo", "Mo", "Mo", "Mo", "Mo", "Mo", "Mo", "Mo", "Mo", "Mo", "Mo", "Mo", "Mo", "Mo", "C", "C", "C", "C", "C", "C", "C", "C", "C", "C", "C", "C", "C", "C", "C", "Ga", "Ga", "Ga", "Ga", "Ga", "Ga", "Ga", "Ga", "Ga", "Ga", "Ga", "Ga", "Ga", "Ga", "Ga", "Ga", "Ga", "Ga", "Ga", "Ga", "Ga", "Ga", "Ga", "Ga", "Ga", "Ga", "Ga", "Ga", "Ga", "Ga", "Ga", "Ga", "Ga", "Ga", "Ga", "Ga", "Ga", "Ga", "Ga", "Ga", "Ga", "Ga", "Ga", "Ga", "Ga", "Ga", "Ga", "Ga", "Ga", "Ga", "Ga", "Ga", "Ga", "Ga", "Ga", "Ga", "Ga", "Ga", "Ga", "Ga"], "positions_angstrom": [[-4.361, 7.523, 12.209], [-2.906, 10.064, 12.178], [-1.435, 12.587, 12.262], [-2.89, 5.027, 12.156], [-1.472, 7.524, 12.22], [0.022, 10.074, 12.223], [1.454, 12.576, 12.168], [-1.45, 2.523, 12.157], [-0.007, 5.023, 12.24], [1.45, 7.548, 12.21], [2.922, 10.106, 12.203], [-7.26, 7.562, 12.148], [1.456, 2.501, 12.265], [2.899, 5.023, 12.193], [4.378, 7.572, 12.242], [-4.368, 5.867, 10.821], [-2.914, 8.381, 10.868], [-1.429, 10.918, 10.87], [-2.912, 3.357, 10.817], [-1.438, 5.893, 10.848], [-0.008, 8.382, 10.885], [1.458, 10.883, 10.838], [5.804, 8.384, 10.815], [0.013, 3.369, 10.877], [1.449, 5.87, 10.87], [2.91, 8.401, 10.878], [-0.014, 13.408, 10.833], [-5.798, 8.393, 10.853], [2.893, 3.35, 10.863], [4.377, 5.883, 10.875], [-4.36, 7.553, 9.419], [-2.906, 10.067, 9.418], [-1.455, 12.583, 9.429], [-2.907, 5.038, 9.397], [-1.452, 7.554, 9.426], [-0.001, 10.063, 9.427], [1.45, 12.578, 9.402], [-1.451, 2.52, 9.401], [0.005, 5.037, 9.431], [1.452, 7.551, 9.427], [2.905, 10.061, 9.419], [0.0, -0.001, 9.397], [1.454, 2.521, 9.432], [2.906, 5.035, 9.422], [4.356, 7.549, 9.426], [-4.359, 5.872, 8.069], [-2.906, 8.389, 8.069], [-1.453, 10.905, 8.069], [-2.906, 3.356, 8.069], [-1.453, 5.872, 8.069], [-0.0, 8.389, 8.069], [1.453, 10.905, 8.069], [5.812, 8.389, 8.069], [-0.0, 3.356, 8.069], [1.453, 5.872, 8.069], [2.906, 8.389, 8.069], [0.0, 13.422, 8.069], [-5.812, 8.389, 8.069], [2.906, 3.356, 8.069], [4.359, 5.872, 8.069], [-4.359, 7.551, 6.581], [-2.906, 10.068, 6.581], [-1.453, 12.584, 6.581], [-2.906, 5.034, 6.581], [-1.453, 7.551, 6.581], [0.0, 10.068, 6.581], [1.453, 12.584, 6.581], [-1.453, 2.518, 6.581], [0.0, 5.034, 6.581], [1.453, 7.551, 6.581], [2.906, 10.068, 6.581], [0.0, 0.001, 6.581], [1.453, 2.518, 6.581], [2.906, 5.034, 6.581], [4.359, 7.551, 6.581], [-4.358, 5.873, 5.5], [-2.905, 8.39, 5.5], [-1.452, 10.907, 5.5], [-2.905, 3.357, 5.5], [-1.452, 5.873, 5.5], [0.001, 8.39, 5.5], [1.454, 10.907, 5.5], [5.813, 8.39, 5.5], [0.001, 3.357, 5.5], [1.454, 5.873, 5.5], [2.907, 8.39, 5.5], [0.001, 13.423, 5.5], [-5.811, 8.39, 5.5], [2.907, 3.357, 5.5], [4.36, 5.873, 5.5], [-0.602, 16.364, 14.291], [1.603, 19.454, 14.418], [2.79, 8.519, 14.386], [3.01, 12.93, 14.313], [5.751, 18.018, 14.37], [0.47, 13.811, 14.318], [3.391, 16.651, 14.37], [-3.182, 13.576, 14.414], [5.382, 11.455, 14.336], [7.301, 15.659, 14.39], [1.292, 17.204, 15.873], [1.788, 21.747, 15.904], [3.067, 10.885, 15.902], [5.259, 15.05, 15.923], [-1.097, 12.634, 15.873], [2.583, 14.816, 16.026], [3.78, 18.983, 15.926], [-2.432, 16.498, 16.013], [6.798, 12.909, 15.841], [0.563, 10.333, 15.919], [1.99, 13.89, 18.285], [3.443, 18.42, 18.285], [-2.369, 15.4, 18.285], [6.349, 12.38, 18.285], [0.537, 9.36, 18.285], [-0.668, 13.15, 18.285], [0.784, 17.68, 18.285], [2.237, 7.11, 18.285], [3.69, 11.64, 18.285], [5.143, 16.17, 18.285], [2.717, 16.154, 19.71], [-3.095, 13.134, 19.71], [-1.642, 17.664, 19.71], [7.076, 14.644, 19.71], [1.264, 11.624, 19.71], [0.058, 15.415, 19.71], [1.511, 19.945, 19.71], [2.964, 9.375, 19.71], [4.417, 13.905, 19.71], [-1.395, 10.885, 19.71], [-0.189, 14.644, 22.067], [1.264, 19.174, 22.067], [2.717, 8.605, 22.067], [4.17, 13.134, 22.067], [5.623, 17.664, 22.067], [1.511, 12.395, 22.067], [2.964, 16.925, 22.067], [-2.848, 13.905, 22.067], [5.87, 10.885, 22.067], [7.323, 15.415, 22.067], [0.537, 16.91, 23.492], [1.99, 21.439, 23.492], [3.443, 10.87, 23.492], [4.896, 15.4, 23.492], [-0.916, 12.38, 23.492], [2.237, 14.66, 23.492], [3.69, 19.19, 23.492], [-2.122, 16.17, 23.492], [6.596, 13.15, 23.492], [0.784, 10.13, 23.492]]}, "structure_relaxed_by_DFT": {"cell_angstrom": [[7.265, 7.55, 0.0], [-7.265, 7.55, 0.0], [0.0, 0.0, 28.992]], "elements": ["Mo", "Mo", "Mo", "Mo", "Mo", "Mo", "Mo", "Mo", "Mo", "Mo", "Mo", "Mo", "Mo", "Mo", "Mo", "C", "C", "C", "C", "C", "C", "C", "C", "C", "C", "C", "C", "C", "C", "C", "Mo", "Mo", "Mo", "Mo", "Mo", "Mo", "Mo", "Mo", "Mo", "Mo", "Mo", "Mo", "Mo", "Mo", "Mo", "C", "C", "C", "C", "C", "C", "C", "C", "C", "C", "C", "C", "C", "C", "C", "Mo", "Mo", "Mo", "Mo", "Mo", "Mo", "Mo", "Mo", "Mo", "Mo", "Mo", "Mo", "Mo", "Mo", "Mo", "C", "C", "C", "C", "C", "C", "C", "C", "C", "C", "C", "C", "C", "C", "C", "Ga", "Ga", "Ga", "Ga", "Ga", "Ga", "Ga", "Ga", "Ga", "Ga", "Ga", "Ga", "Ga", "Ga", "Ga", "Ga", "Ga", "Ga", "Ga", "Ga", "Ga", "Ga", "Ga", "Ga", "Ga", "Ga", "Ga", "Ga", "Ga", "Ga", "Ga", "Ga", "Ga", "Ga", "Ga", "Ga", "Ga", "Ga", "Ga", "Ga", "Ga", "Ga", "Ga", "Ga", "Ga", "Ga", "Ga", "Ga", "Ga", "Ga", "Ga", "Ga", "Ga", "Ga", "Ga", "Ga", "Ga", "Ga", "Ga", "Ga"], "positions_angstrom": [[-4.368, 7.534, 12.25], [-2.914, 10.096, 12.195], [-1.434, 12.587, 12.289], [-2.864, 5.021, 12.194], [-1.489, 7.526, 12.274], [0.049, 10.077, 12.221], [1.435, 12.547, 12.206], [-1.48, 2.498, 12.206], [-0.03, 5.052, 12.263], [1.469, 7.509, 12.262], [2.882, 10.119, 12.241], [-7.263, 7.582, 12.154], [1.481, 2.507, 12.296], [2.887, 5.015, 12.222], [4.386, 7.581, 12.238], [-4.374, 5.868, 10.887], [-2.91, 8.386, 10.906], [-1.432, 10.915, 10.899], [-2.916, 3.354, 10.869], [-1.453, 5.892, 10.889], [-0.006, 8.372, 10.939], [1.463, 10.89, 10.86], [5.81, 8.391, 10.846], [0.002, 3.354, 10.942], [1.439, 5.858, 10.9], [2.893, 8.396, 10.925], [-0.003, 13.419, 10.88], [-5.796, 8.397, 10.887], [2.887, 3.356, 10.889], [4.369, 5.877, 10.917], [-4.357, 7.552, 9.434], [-2.905, 10.068, 9.426], [-1.452, 12.584, 9.442], [-2.911, 5.037, 9.422], [-1.451, 7.552, 9.441], [0.002, 10.062, 9.431], [1.451, 12.581, 9.422], [-1.453, 2.52, 9.425], [0.001, 5.034, 9.44], [1.45, 7.547, 9.444], [2.906, 10.06, 9.427], [0.001, -0.0, 9.411], [1.452, 2.52, 9.442], [2.908, 5.035, 9.433], [4.355, 7.549, 9.432], [-4.359, 5.872, 8.069], [-2.906, 8.389, 8.069], [-1.453, 10.905, 8.069], [-2.906, 3.356, 8.069], [-1.453, 5.872, 8.069], [0.0, 8.389, 8.069], [1.453, 10.905, 8.069], [5.812, 8.389, 8.069], [0.0, 3.356, 8.069], [1.453, 5.872, 8.069], [2.906, 8.389, 8.069], [0.0, 13.422, 8.069], [-5.812, 8.389, 8.069], [2.906, 3.356, 8.069], [4.359, 5.872, 8.069], [-4.359, 7.551, 6.581], [-2.906, 10.068, 6.581], [-1.453, 12.584, 6.581], [-2.906, 5.034, 6.581], [-1.453, 7.551, 6.581], [0.0, 10.068, 6.581], [1.453, 12.584, 6.581], [-1.453, 2.518, 6.581], [0.0, 5.034, 6.581], [1.453, 7.551, 6.581], [2.906, 10.068, 6.581], [0.0, 0.001, 6.581], [1.453, 2.518, 6.581], [2.906, 5.034, 6.581], [4.359, 7.551, 6.581], [-4.358, 5.873, 5.5], [-2.905, 8.39, 5.5], [-1.452, 10.907, 5.5], [-2.905, 3.357, 5.5], [-1.452, 5.873, 5.5], [0.001, 8.39, 5.5], [1.454, 10.907, 5.5], [5.813, 8.39, 5.5], [0.001, 3.357, 5.5], [1.454, 5.873, 5.5], [2.907, 8.39, 5.5], [0.001, 13.423, 5.5], [-5.811, 8.39, 5.5], [2.907, 3.357, 5.5], [4.36, 5.873, 5.5], [-0.294, 16.459, 14.357], [1.466, 19.448, 14.423], [2.978, 8.525, 14.39], [3.012, 13.118, 14.334], [5.801, 18.088, 14.357], [0.439, 13.861, 14.355], [3.612, 16.53, 14.389], [-3.058, 13.64, 14.405], [5.491, 11.538, 14.404], [7.34, 15.847, 14.403], [1.538, 17.273, 15.913], [1.836, 21.802, 15.828], [3.073, 10.929, 15.73], [5.339, 15.125, 15.914], [-1.087, 12.604, 15.878], [2.638, 14.907, 16.069], [3.741, 19.023, 15.835], [-2.221, 16.781, 16.018], [6.839, 13.066, 15.846], [0.567, 10.484, 15.957], [1.998, 13.901, 18.25], [3.451, 18.431, 18.25], [-2.361, 15.411, 18.25], [6.357, 12.391, 18.25], [0.545, 9.371, 18.25], [-0.66, 13.161, 18.25], [0.792, 17.691, 18.25], [2.245, 7.121, 18.25], [3.698, 11.651, 18.25], [5.151, 16.181, 18.25], [2.725, 16.166, 19.674], [-3.087, 13.146, 19.674], [-1.634, 17.676, 19.674], [7.084, 14.656, 19.674], [1.272, 11.636, 19.674], [0.066, 15.426, 19.674], [1.519, 19.956, 19.674], [2.972, 9.386, 19.674], [4.425, 13.916, 19.674], [-1.387, 10.896, 19.674], [-0.181, 14.656, 22.032], [1.272, 19.186, 22.032], [2.725, 8.616, 22.032], [4.178, 13.146, 22.032], [5.631, 17.676, 22.032], [1.519, 12.406, 22.032], [2.972, 16.936, 22.032], [-2.84, 13.916, 22.032], [5.878, 10.896, 22.032], [7.331, 15.426, 22.032], [0.545, 16.921, 23.456], [1.998, 21.451, 23.456], [3.451, 10.881, 23.456], [4.904, 15.411, 23.456], [-0.908, 12.391, 23.456], [2.245, 14.671, 23.456], [3.698, 19.201, 23.456], [-2.114, 16.181, 23.456], [6.604, 13.161, 23.456], [0.792, 10.141, 23.456]]}, "work_of_adhesion_is_capped": "The calculated work to part is larger than the metal's own work of cohesion, so the work of adhesion is the latter. The work to part is the interface's, and a margin of under about 0.1 J/m² doesn't settle which would break first.", "notes_on_the_results": {"warnings": ["The first layer's atoms have moved sideways against one another by 0.9 Å in rms, so that layer has turned or rearranged under the rest of the film, and the results are for that structure. In PET-MAD this placing takes 3.24 J/m² to part, against a median of 3.24 for all 16.", "Ga(010) is a costly face of α-Ga (1.32 J/m², against 0.75 for (100) by the same method), so it overstates how strongly gallium can hold."]}, "run_times": ["search of a film's placings with PET-MAD (150 atoms): 124 s on 16 vCPUs (Intel Xeon).", "r²SCAN+rVV10 relaxation of a slab, 6 runs (60 to 150 atoms): 60 to 1,208 s each on 16 vCPUs (AMD EPYC, Intel Xeon)."]}